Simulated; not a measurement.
{"molecule": "AlMe(SiH3)", "what": "The cross section and rate for the ionisation of methyl(silyl)aluminium by electrons, with its polarisability, in the gas", "formula": "CH6AlSi", "ligands": {"Me": "methyl", "SiH3": "silyl"}, "about": "Each species is calculated as one molecule in vacuum, in its lowest form found. Molecules are chosen to fill series, and some have never been made.", "series": ["The ions of MMe(SiH3), in the gas", "The ions of Al(SiH3)X, in the gas", "The ions of AlMeX, in the gas", "The ions of AlMeₙ(SiH3), in the gas", "The ions of AlMe₂₋ₙ(SiH3)ₙ, in the gas"], "method": {"structure": "The lowest form found of the neutral, a doublet, from starts that the learned potential OrbMol-v2 proposed. It was relaxed in ωB97X-D3(BJ), in PySCF.", "cross_section": "The binary-encounter-Bethe (BEB) model of Kim and Rudd (Phys. Rev. A 50, 3954), a formula with no fitted constant, on the binding and kinetic energies of Hartree–Fock orbitals from PySCF 2.15.1. Those are in def2-TZVP. The level with the largest share (96%) of the orbital that ωB97X-D3(BJ)'s ion lacks is moved to ωB97M-V's vertical ionisation energy, as is any that lies above that, and the others keep Hartree–Fock's energies, which are often too deep. The rates depend strongly on those levels, so they're rougher than the peak. It's the total over all the ions that a collision gives, but leaves out excitation followed by autoionisation. Orbitals of like energies are listed together. Atoms beyond Ne have that basis uncontracted, and SBKJC core potentials, after Huo and Kim (Chem. Phys. Lett. 319, 576). Ionisation from those cores is left out.", "on_G₀W₀'s_levels": "The same sum, on ωB97X-D3(BJ)'s orbitals in that basis, with their binding energies from PySCF's G₀W₀ (density-fitted, by analytic continuation), and with no level moved. Each estimates a band of the photoelectron spectrum, without spin–orbit coupling, though beyond about 20 eV a real band often breaks up into satellites. Levels that DFT puts deeper than 40 eV only keep DFT's energies, and are marked so. A level's make-up is Löwdin's, in the free atoms' orbitals. Each spin has levels of its own, which only roughly stand for the ion's multiplets.", "dipole_and_polarisability": "ωB97M-V without its VV10 term, in PySCF, with all electrons in x2c-TZVPPall and diffuse functions. The polarisability is the electronic part alone, from the dipole in small static fields."}, "checks_against_measurements": ["On 13 measured peak cross sections of main-group molecules (etchants, CO2 and halides of Si, Ga, Ge and Sn), BEB on Hartree–Fock's levels is off by a mean of 1.54 Å² (20.6%), and it misses the limits that were set beforehand (20% in values, 50% in their differences, and 85% of those with the right sign). Its mean signed error is -9.8%, and its largest is 3.71 Å². Its differences between related molecules are 38% off, and 10 of the 11 that are clearly not zero have the right sign. On those 13, BEB on G₀W₀'s levels is off by 22.7%, and misses the limits too. On 7 more (alcohols, oxides of nitrogen and C2H2), which are too few to judge, the two are off by 12.5% and 20.6%, or 16.1% and 19.5% with a rough value for SiMe4.", "The rates, and the cross sections away from the peak, aren't checked.", "On 240 measured photoelectron bands up to 20 eV, of 50 small closed-shell molecules with no metal (matched in order), G₀W₀ is off by a mean of 0.24 eV (1.6%) and at most 1.0 eV, which passes the limit of 3% that was set beforehand. On 58 measured first bands of closed shells, many with heavy atoms, G₀W₀ is off by a mean of 0.15 eV (1.3%) and at most 0.5 eV, which passes the limit of 3% that was set beforehand. Radicals' aren't checked.", "On 16 measured polarisabilities (of hydrides, halides, three metallocenes and OsO4), ωB97M-V is off by a mean of 0.31 Å³ (3.6%), which passes the limit of 6% that was set beforehand, as do its trends. It had no case like this one, so this counts as unchecked."], "vertical_ionisation_energy_eV": {"ωB97M-V": 6.91, "PBE0-D3(BJ)": 7.1, "r²SCAN-D4": 7.15, "B2GP-PLYP-D3(BJ)": 7.0, "CCSD(T)": 7.04}, "Hartree–Fock_orbitals_[binding_eV,kinetic_eV,electrons]": [[7.6, 11.2, 1, "moved to the ionisation energy"], [9.8, 17.0, 1], [10.3, 18.9, 1], [12.9, 14.4, 4], [12.9, 16.4, 1], [13.8, 14.6, 1], [14.8, 24.8, 4], [19.2, 8.3, 2], [25.1, 31.9, 2], [304.7, 435.9, 2]], "BEB_cross_section_Å²": {"8 eV": 0.314, "10 eV": 0.876, "12 eV": 1.63, "15 eV": 3.17, "20 eV": 6.06, "30 eV": 9.49, "50 eV": 11.4, "70 eV": 11.3, "100 eV": 10.4, "200 eV": 7.6, "500 eV": 4.19, "1000 eV": 2.47}, "its_peak": {"eV": 56, "Å²": 11.5}, "BEB_rate_coefficient_for_Maxwellian_electrons_m³_per_s": {"kT = 2 eV": {"value": 1.1e-15, "with_the_methods'_highest_and_lowest_ionisation_energies": [9.2e-16, 1.1e-15]}, "kT = 3 eV": {"value": 5.4e-15, "with_the_methods'_highest_and_lowest_ionisation_energies": [5e-15, 5.4e-15]}, "kT = 5 eV": {"value": 2.5e-14, "with_the_methods'_highest_and_lowest_ionisation_energies": [2.4e-14, 2.5e-14]}, "kT = 10 eV": {"value": 1e-13, "with_the_methods'_highest_and_lowest_ionisation_energies": [1e-13, 1e-13]}}, "on_G₀W₀'s_levels": {"G₀W₀_levels_[binding_eV,kinetic_eV,electrons,make-up]": [[7.4, 11.8, 1, "55% Al 3p, 20% Al 3s"], [9.6, 18.2, 1, "34% Si 3p, 28% C 2p"], [10.0, 19.6, 1, "33% C 2p, 30% Si 3p"], [12.3, 14.3, 4, "57% H 1s, 39% Si 3p"], [12.4, 15.9, 1, "43% C 2p, 32% Al 3s"], [13.0, 14.3, 1, "38% Al 3s, 37% C 2p"], [14.1, 25.1, 4, "58% C 2p, 37% H 1s"], [17.6, 8.2, 2, "50% Si 3s, 38% H 1s"], [22.1, 32.6, 2, "52% C 2s, 38% H 1s"], [278.8, 435.5, 2, "99% C 1s", "DFT's"]], "BEB_cross_section_Å²": {"8 eV": 0.152, "10 eV": 0.669, "12 eV": 1.43, "15 eV": 3.34, "20 eV": 6.48, "30 eV": 10.2, "50 eV": 12.1, "70 eV": 12.0, "100 eV": 11.0, "200 eV": 8.0, "500 eV": 4.4, "1000 eV": 2.59}, "its_peak": {"eV": 56, "Å²": 12.2}, "BEB_rate_coefficient_for_Maxwellian_electrons_m³_per_s": {"kT = 2 eV": 8.8e-16, "kT = 3 eV": 5.1e-15, "kT = 5 eV": 2.6e-14, "kT = 10 eV": 1.1e-13}, "agreement": "Its first level, at 7.36 eV, is 7% above ωB97M-V's vertical ionisation energy. Its peak is 6% above that on Hartree–Fock's levels, and its rate at kT = 3 eV is 6% below theirs."}, "in_ωB97M-V": {"dipole_moment_D": 1.18, "mean_polarisability_Å³": 13.5}, "atoms_in_ωB97X-D3(BJ)_Å": "Al 0.000 0.000 0.000; C -1.649 0.374 -1.003; H -2.513 0.618 -0.382; H -1.476 1.209 -1.693; H -1.906 -0.496 -1.619; Si 2.043 -0.595 -1.243; H 1.846 -0.789 -2.708; H 2.637 -1.849 -0.704; H 3.062 0.478 -1.070", "run_times": ["ωB97X-D3(BJ) relaxations of a neutral species, with its vibrations, and its single points in four functionals and with spin–orbit coupling, and its ions at that structure, its Hartree–Fock orbitals and its dipole in small fields, in PySCF (9 atoms): 310 s on 4 vCPUs (Intel Xeon).", "ωB97X-D3(BJ) single points of a neutral and its cation, with the neutral's Hartree–Fock orbitals and G0W0 levels, in PySCF (9 atoms): 33 s on 4 vCPUs (Intel Xeon)."]}